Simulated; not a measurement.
{"material": "amorphous ZrO₂", "defect": "C in place of Zr", "method": "These results are calculated by density functional theory, in the hybrid HSE06 unless a key names another functional. The film is modelled by 6 periodic cells, with no surface, which were chosen from 12 for a low energy and a wide gap. First the learned potential PET-MAD-S 1.6 quenched them from the melt at about 70 K/ps, with springs to keep hot anions from pairing. r²SCAN then aged each by keeping whichever of over 100 local disturbances lowered it, and r²SCAN+rVV10 relaxed it to zero stress. Plain r²SCAN then relaxed its atoms once more. Each site is a random Zr atom of a cell. The film only relaxes about the defect, and isn't melted or annealed with it, so an impurity that was there during growth may be bonded otherwise. Our plane-wave PAW DFT code relaxed each charge at fixed volume and spin, first in r²SCAN (500 eV) from distorted starts and from the neighbouring charges' structures, and then in HSE06 (450 eV) from the best of those, at Γ. Spin–orbit coupling and zero-point motion are left out. Charged cells have Kumagai and Oba's correction, and vertical levels that of Gake et al., both in our own code, with the film's dielectric constants from perturbation theory in r²SCAN, at Γ in one to three of its cells.", "known_error": "In our tests, mostly on vacancies, H and main-group guests in oxides and nitrides, a site's thermodynamic level in HSE06 moved by 0.05 eV in VASP at the same structures (root mean square), by 0.2 in a cell four times as large, and by 0.2 with 60% more starts, which moved a mean of six sites by 0.1. Most hardly moved, and a few by 1 eV or more. Those starts moved HSE06's vertical levels by 0.4 eV, and formation energies in both HSE06 and r²SCAN by 0.2, apart from two sites in Si₃N₄. Where we compared them, HSE06's gaps of such cells lay from about 1.5 eV under measured ones (SiO₂ and AlN) to about 1 over (Nb₂O₅), so whether a level near an edge is in a real film's gap isn't settled.", "check_against_measurements": "In HSE06, eleven vertical levels in amorphous oxides were 0.9 eV from measured absorption, photoemission and detrapping energies (root mean square), which misses our bar of 0.6, though an absorption also has the attraction that these leave out. The error in a change was 1.2 eV, against 2.1 for predicting none. HSE06's thermodynamic levels in two silicate glasses failed against redox potentials in melts: under 80% of pairs were in order, and changes were worse than predicting none. A melt compensates each charge and these cells don't, and the errors follow the defect's charge, by about 1 eV for each unit.", "definitions": "A level is the Fermi level at which two relaxed charges are equal in energy, whatever barrier lies between them. A vertical level keeps the atoms of its first charge, and has no attraction between electron and hole. Each method's edges are its own highest filled and lowest empty levels of the same cell with nothing added. They can be tail states, and they and the film's own traps can lie on the miscoordinated atoms that a fast quench leaves. U is the level at which a charge gains an electron less that at which it loses one. It is given only at sites where every carrier is on or beside the defect, and the spin on the C changes in both steps with no bond between anions made or broken, so its mean needn't be the difference of the mean levels. A carrier counts as spread if under about half of it lies in a sphere of 15 atoms' volume. So small a cell can't hold a shallow, hydrogen-like state. A state with no unpaired electron is spin-restricted. Each method has its own state of each charge, which is the lowest that it found, except that one with a spread carrier has to be 0.7 eV lower to count, and one with a carrier trapped elsewhere 0.5 eV. Charges that weren't tried can be lower, as the film itself can trap further carriers. A bond is any contact within 0.45 Å of the covalent radii's sum that no third atom bridges at over 80°. Formation energies have the Fermi level at the method's own valence edge, and exchange atoms with graphite and ω-Zr. They leave out what the glass itself gained, where undoing the defect shows a gain. If the C held all the change, its formal valence would be the charge plus 4. An atom's spin or share is that in its Voronoi cell.", "charges_tried": ["+1", "0", "−1", "−2"], "site": "6 of 6", "place_angstrom": [8.92, 3.3, 9.26], "bonds_of_the_Zr_that_was_there_in_r2scan": "O at 2.06, O at 2.10, O at 2.14, O at 2.15, O at 2.18, O at 2.22, O at 2.53 Å", "the_host_cells_atoms_by_number_of_bonds_in_r2scan": {"O": {"2": 3, "3": 46, "4": 23}, "Zr": {"5": 1, "6": 15, "7": 19, "8": 1}}, "structure_before_relaxing_made_from_the_r2scan_host": {"lattice_angstrom": [[10.994, 0.081, 0.074], [0.081, 10.905, 0.126], [0.074, 0.126, 11.398]], "positions_angstrom": {"O1": [4.86, 6.27, 2.72], "O2": [1.33, 9.78, 9.16], "O3": [1.56, 4.63, 2.19], "O4": [8.63, 9.08, 5.44], "O5": [1.15, 8.59, 0.86], "O6": [3.17, 3.55, 7.18], "O7": [1.29, 1.63, 1.76], "O8": [3.25, 0.79, 4.55], "O9": [8.78, 1.88, 11.35], "O10": [1.94, 6.89, 8.3], "O11": [4.23, 0.2, 7.14], "O12": [4.74, 4.0, 4.58], "O13": [1.36, 8.25, 5.72], "O14": [10.68, 7.02, 3.38], "O15": [9.12, 9.49, 0.29], "O16": [6.85, 5.17, 5.95], "O17": [9.93, 2.84, 2.06], "O18": [4.96, 5.86, 8.53], "O19": [7.55, 9.6, 9.31], "O20": [2.74, 5.62, 5.71], "O21": [7.05, 10.8, 6.62], "O22": [7.15, 7.21, 10.56], "O23": [6.08, 8.7, 4.34], "O24": [2.41, 1.27, 8.63], "O25": [8.53, 10.79, 3.04], "O26": [8.61, 3.41, 7.22], "O27": [5.68, 0.13, 3.44], "O28": [7.58, 5.42, 1.07], "O29": [0.25, 1.06, 4.26], "O30": [7.29, 3.99, 10.38], "O31": [9.87, 10.48, 9.27], "O32": [3.7, 9.11, 5.3], "O33": [3.99, 8.4, 8.26], "O34": [10.1, 6.32, 1.08], "O35": [4.88, 6.81, 5.82], "O36": [9.74, 4.17, 11.08], "O37": [2.22, 6.03, 0.09], "O38": [5.79, 3.35, 7.77], "O39": [5.4, 1.76, 5.48], "O40": [8.26, 4.4, 3.23], "O41": [3.13, 10.69, 11.05], "O42": [10.56, 3.95, 4.82], "O43": [4.65, 7.76, 10.76], "O44": [3.84, 3.52, 2.21], "O45": [0.65, 4.57, 8.17], "O46": [1.56, 3.14, 10.99], "O47": [7.77, 1.54, 8.84], "O48": [0.28, 0.12, 0.01], "O49": [0.97, 2.34, 6.91], "O50": [8.19, 2.13, 5.07], "O51": [9.76, 0.25, 6.69], "O52": [10.43, 7.45, 10.1], "O53": [6.68, 10.76, 0.66], "O54": [9.17, 5.47, 8.89], "O55": [4.88, 5.27, 11.4], "O56": [10.93, 6.08, 6.26], "O57": [7.51, 7.74, 2.2], "O58": [3.2, 4.48, 9.71], "O59": [2.13, 3.36, 4.54], "O60": [9.99, 8.19, 7.39], "O61": [2.49, 6.91, 3.2], "O62": [8.65, 6.5, 4.8], "O63": [4.62, 2.54, 10.69], "O64": [10.85, 9.64, 4.29], "O65": [10.77, 2.22, 9.39], "O66": [2.59, 9.57, 2.97], "O67": [6.43, 2.47, 2.07], "O68": [5.2, 10.3, 9.78], "O69": [3.85, 0.82, 1.68], "O70": [1.78, 10.8, 6.7], "O71": [5.13, 8.7, 1.71], "O72": [6.96, 8.06, 7.41], "Zr73": [1.81, 3.17, 8.94], "Zr74": [4.86, 4.76, 6.45], "Zr75": [8.81, 6.31, 2.68], "Zr76": [0.59, 2.77, 3.28], "Zr77": [10.78, 2.15, 0.3], "Zr78": [8.27, 11.0, 10.63], "Zr79": [2.06, 10.68, 1.35], "Zr80": [8.59, 9.63, 7.56], "Zr81": [4.85, 0.69, 11.36], "Zr82": [5.99, 8.37, 9.26], "Zr83": [1.09, 4.3, 6.12], "Zr84": [1.01, 6.73, 1.73], "Zr85": [5.31, 10.55, 5.5], "Zr86": [2.97, 1.64, 6.38], "Zr87": [1.74, 10.13, 4.79], "Zr88": [10.83, 6.56, 8.28], "Zr89": [9.38, 0.24, 4.6], "Zr90": [4.16, 8.17, 3.35], "Zr91": [8.58, 4.17, 5.24], "Zr92": [4.9, 2.08, 3.3], "Zr93": [6.91, 7.29, 5.61], "Zr94": [7.09, 1.93, 6.89], "Zr95": [8.93, 6.11, 10.81], "Zr96": [6.99, 9.75, 2.47], "Zr97": [0.28, 0.51, 7.99], "Zr98": [10.95, 9.33, 10.79], "Zr99": [10.35, 7.87, 5.25], "Zr100": [8.01, 3.36, 1.32], "Zr101": [3.33, 10.3, 8.94], "Zr102": [2.94, 4.11, 0.49], "Zr103": [3.01, 7.53, 6.56], "Zr104": [3.26, 4.99, 3.58], "Zr105": [5.44, 4.09, 9.67], "Zr106": [3.37, 6.56, 9.74], "Zr107": [5.81, 6.78, 0.9], "C108": [8.92, 3.3, 9.26]}}, "gap_in_hse06_ev": 5.24, "gap_in_r2scan_ev": 4.07, "levels": [{"charges": "+1/0", "above_valence_edge_in_hse06_ev": 1.06, "below_conduction_edge_in_hse06_ev": 4.18, "above_valence_edge_in_r2scan_ev": 0.33, "notes_on_hse06": ["Here a carrier lies mainly on the film's atoms beyond the defect's first neighbours at charge +1, in a trap that the film has anyway or that the defect made."]}, {"charges": "0/−1", "above_valence_edge_in_hse06_ev": 5.05, "below_conduction_edge_in_hse06_ev": 0.19, "above_valence_edge_in_r2scan_ev": 4.09}, {"charges": "−1/−2", "above_valence_edge_in_hse06_ev": 3.35, "below_conduction_edge_in_hse06_ev": 1.89, "above_valence_edge_in_r2scan_ev": 2.41}, {"charges": "0/−2", "above_valence_edge_in_hse06_ev": 4.2, "below_conduction_edge_in_hse06_ev": 1.04, "above_valence_edge_in_r2scan_ev": 3.25}], "vertical_levels": [{"from_charge": "−1", "to_charge": "0", "above_valence_edge_in_hse06_ev": 2.93, "below_conduction_edge_in_hse06_ev": 2.31}, {"from_charge": "−2", "to_charge": "−1", "above_valence_edge_in_hse06_ev": 0.91, "below_conduction_edge_in_hse06_ev": 4.33}], "u_by_charge_in_hse06_ev": {"−1": -1.69}, "states_in_hse06": [{"charge": "+1", "unpaired_electrons": 1, "carriers": "some trapped elsewhere in the film", "lowest_of_the_charges_tried_at_fermi_levels": "below 1.06 eV", "formation_energy_in_r2scan_ev": 7.84, "correction_included_in_hse06_ev": -0.11, "bonds_of_the_added_C": "O at 1.25, O at 1.28, O at 1.29 Å", "atoms_with_most_spin": [{"atom": "O15", "spin": 0.9, "from_the_added_atom_angstrom": 6.1, "bonds": "Zr at 2.14, Zr at 2.26 Å"}], "other_minima": [{"uncorrected_energy_over_this_in_hse06_ev": 0.11, "unpaired_electrons": 1}], "unpaired_electrons_tried_in_either_method": [1], "starts": {"HSE06": 3, "r²SCAN": 12}, "largest_force_ev_per_angstrom": 0.025, "relaxed_positions_of_atoms_that_moved_over_0.15_angstrom": {"O9": [8.7, 1.8, 11.57], "O19": [7.67, 9.44, 9.46], "O21": [7.09, 10.77, 6.46], "O24": [2.63, 1.33, 8.62], "O25": [8.41, 10.8, 3.18], "O26": [8.47, 3.76, 7.56], "O27": [5.55, 0.08, 3.34], "O30": [7.48, 4.36, 9.48], "O36": [9.54, 4.14, 11.28], "O38": [5.66, 3.29, 7.68], "O46": [1.43, 3.3, 11.05], "O47": [7.57, 1.18, 8.68], "O48": [0.11, 0.01, 0.14], "O50": [8.21, 2.3, 5.37], "O54": [9.11, 5.55, 8.71], "O58": [3.26, 4.33, 9.76], "O63": [5.08, 2.35, 10.57], "O65": [11.03, 2.02, 9.52], "Zr78": [8.24, 11.21, 10.48], "Zr88": [10.99, 6.65, 8.26], "Zr94": [6.95, 1.85, 6.91], "Zr95": [8.94, 5.98, 10.9], "Zr100": [8.1, 3.31, 1.5], "C108": [8.35, 4.51, 8.55]}}, {"charge": "0", "unpaired_electrons": 0, "lowest_of_the_charges_tried_at_fermi_levels": "above 1.06 eV and below 4.20 eV", "formation_energy_in_r2scan_ev": 8.17, "bonds_of_the_added_C": "O at 1.25, O at 1.28, O at 1.29 Å", "unpaired_electrons_tried_in_either_method": [0], "starts": {"HSE06": 1, "r²SCAN": 12}, "largest_force_ev_per_angstrom": 0.044, "relaxed_positions_of_atoms_that_moved_over_0.15_angstrom": {"O9": [8.72, 1.8, 11.57], "O19": [7.63, 9.45, 9.4], "O21": [7.11, 10.78, 6.41], "O24": [2.65, 1.34, 8.63], "O25": [8.4, 10.82, 3.18], "O26": [8.47, 3.75, 7.56], "O27": [5.55, 0.09, 3.34], "O30": [7.49, 4.36, 9.48], "O36": [9.53, 4.17, 11.27], "O38": [5.67, 3.29, 7.69], "O46": [1.45, 3.3, 11.05], "O47": [7.63, 1.11, 8.64], "O50": [8.22, 2.29, 5.39], "O54": [9.1, 5.56, 8.7], "O63": [5.07, 2.38, 10.55], "O65": [11.04, 2.05, 9.5], "Zr88": [10.99, 6.67, 8.26], "Zr94": [6.98, 1.85, 6.96], "Zr100": [8.12, 3.31, 1.48], "C108": [8.35, 4.52, 8.55]}}, {"charge": "−1", "unpaired_electrons": 1, "carriers": "on or beside the defect", "formation_energy_in_r2scan_ev": 12.27, "correction_included_in_hse06_ev": 0.28, "bonds_of_the_added_C": "O at 1.33, O at 1.36, O at 1.36 Å", "atoms_with_most_spin": [{"atom": "C108", "spin": 0.57}], "other_minima": [{"uncorrected_energy_over_this_in_hse06_ev": -0.48, "unpaired_electrons": 1, "carriers": "some trapped elsewhere in the film"}], "unpaired_electrons_tried_in_either_method": [1], "starts": {"HSE06": 2, "r²SCAN": 17}, "largest_force_ev_per_angstrom": 0.043, "relaxed_positions_of_atoms_that_moved_over_0.15_angstrom": {"O9": [8.72, 1.78, 11.58], "O11": [4.37, 0.12, 7.12], "O19": [7.63, 9.44, 9.4], "O21": [7.19, 10.83, 6.39], "O24": [2.7, 1.35, 8.64], "O25": [8.39, 10.79, 3.19], "O26": [8.42, 3.75, 7.49], "O27": [5.54, 0.07, 3.36], "O30": [7.47, 4.41, 9.51], "O36": [9.57, 4.13, 11.3], "O38": [5.67, 3.3, 7.69], "O46": [1.48, 3.26, 11.05], "O47": [7.62, 1.1, 8.66], "O50": [8.27, 2.26, 5.35], "O54": [9.14, 5.58, 8.7], "O63": [5.08, 2.39, 10.57], "O65": [11.06, 2.03, 9.5], "O67": [6.44, 2.49, 2.23], "O70": [1.9, 10.78, 6.8], "Zr86": [3.12, 1.62, 6.47], "Zr89": [9.33, 0.14, 4.7], "Zr95": [8.94, 5.94, 10.83], "Zr100": [8.12, 3.3, 1.5], "C108": [8.15, 4.71, 8.38]}}, {"charge": "−2", "unpaired_electrons": 0, "carriers": "on or beside the defect", "lowest_of_the_charges_tried_at_fermi_levels": "above 4.20 eV", "formation_energy_in_r2scan_ev": 14.68, "correction_included_in_hse06_ev": 0.69, "bonds_of_the_added_C": "O at 1.28, O at 1.31, Zr at 2.58 Å", "unpaired_electrons_tried_in_either_method": [0, 2], "starts": {"HSE06": 1, "r²SCAN": 25}, "largest_force_ev_per_angstrom": 0.024, "relaxed_positions_of_atoms_that_moved_over_0.15_angstrom": {"O8": [3.1, 0.86, 4.55], "O9": [8.8, 1.77, 11.56], "O19": [7.61, 9.43, 9.39], "O21": [7.12, 10.77, 6.45], "O22": [7.1, 7.04, 10.55], "O24": [2.63, 1.29, 8.59], "O25": [8.37, 10.83, 3.21], "O26": [8.41, 3.78, 7.45], "O27": [5.5, 0.05, 3.35], "O28": [7.62, 5.5, 1.21], "O30": [7.34, 4.01, 10.87], "O36": [9.88, 4.2, 11.25], "O47": [7.59, 1.16, 8.69], "O50": [8.23, 2.21, 5.34], "O52": [10.36, 7.31, 10.08], "O54": [8.91, 5.48, 8.72], "O59": [2.04, 3.48, 4.45], "O63": [5.0, 2.46, 10.48], "O65": [11.08, 2.05, 9.49], "O67": [6.45, 2.47, 2.25], "O69": [3.84, 0.92, 1.55], "Zr89": [9.33, 0.14, 4.71], "Zr95": [8.93, 5.86, 10.9], "Zr105": [5.82, 4.15, 9.67], "C108": [8.03, 4.57, 8.38]}}]}